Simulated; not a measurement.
{"material": "CuPd(110) on MoN-ended MoN(11−20) (δ-MoN structure)", "family": "metal films on conducting carbides and nitrides", "design": {"metal": "CuPd(110)", "substrate": "MoN(11-20):MoN"}, "interface": "CuPd(110) on MoN-ended MoN(11−20) (δ-MoN structure)", "metal_structure": "caesium chloride", "model": "A clean film on a clean face, at 0 K. It is strained to a common cell with at least six of its atoms to a layer, and never to a smaller one or a multiple of that, even where the two lattices match, so it usually meets the face at many different sites. The work of adhesion is the work to part them, or twice the metal's surface energy if that is less. The contact angle follows from it by the Young–Dupré equation.", "method": "r²SCAN+rVV10 with PAW at 450 eV, in the DFT code. The learned potential PET-MAD searched for the face's reconstruction and the film's placing, and DFT relaxed the lowest that it found, with the ceramic's lower half held and the film's outer layers rigid. There is no dipole correction. Each material's crystal and surface energy, and an insulator's band edges, were calculated once beforehand, and aren't among this design's timed runs.", "check_against_measurements": {"summary": "The work of adhesion was compared with published wetting, mostly read at second hand (Samsonov 1980, Xiao 1996, Nicholas 1998, Frage 2002, and others). Nearly all is of liquid drops, whose works were divided by 0.78, the median ratio of the liquids' measured tensions to the calculated surface energies. Only six pairs on these crystals were scored, too few for a verdict. Changes between Ag, Cu, Co and Ni on TiN were 0.89 J/m² off, against 1.68 for predicting none. The one change of substrate was 2.7 J/m² off, against a single doubtful angle for Co on ZrN, so the least change is supported only for a change of metal. On TiN and TiC, Ag, Cu, Co and Sn came out 0.5 to 1.2 J/m² too high. Pairs that reacted in the laboratory or were disputed were left out, though some are allowed here, such as Co on TiC. The angle was not scored, and the height is unchecked. Those six are all on the rock salt structure. Two that were found later, Cu on Mo₂C and Ag on Ti₂SnC, were missed by 0.1 and 0.2 J/m². The second was calculated to wet fully, so its value is just twice silver's surface energy. The other structures are unchecked, as are films of Sb, Bi and compounds.", "properties": {"work of adhesion": {"bar": "missed, with an error in a change of 1.30 J/m² where at most 0.45 was allowed, on 4 independent changes where 8 were needed", "least_change_taken_as_resolved": "1.5 J/m²"}}}, "known_limit": "The work to part is the strained film's, while the metal's surface energy is the unstrained one. The contact angle, the cap on the work of adhesion and any interface energy therefore mix the two, and may be biased where the strain changes the film's area by over 5%, as it does in this cell. The size of that bias wasn't calculated.", "warnings": ["This face's ending names its highest atoms, or an ionic crystal's highest cation, which needn't make up its whole outer plane.", "The film is perfectly ordered, and none of its elements is let gather at a face. Its contact angle is only formal."], "caution": "Some of these results are doubtful; see the notes after them.", "work_of_adhesion_J_per_m2": 3.19, "work_to_part_J_per_m2": 3.19, "work_to_part_before_sides_relax_J_per_m2": 3.65, "work_to_part_by_PET_MAD_J_per_m2": 2.59, "given_back_as_sides_relax_J_per_m2": {"film": 0.17, "ceramic": 0.29}, "contact_angle_degrees": 51, "metal_surface_energy_J_per_m2": 1.95, "ceramic_surface_energy_mean_of_both_faces_J_per_m2": 2.89, "first_layer_above_highest_ceramic_atom_angstrom": 2.11, "first_layer_to_nearest_ceramic_atom": {"Cu–Mo": {"least_angstrom": 2.59, "mean_angstrom": 2.7, "film_atoms": 10, "film_atoms_near_the_least": 10, "near_means_within_angstrom": 0.35}, "Cu–N": {"least_angstrom": 2.05, "mean_angstrom": 2.79, "film_atoms": 10, "film_atoms_near_the_least": 2, "near_means_within_angstrom": 0.35}, "Pd–Mo": {"least_angstrom": 2.78, "mean_angstrom": 2.88, "film_atoms": 10, "film_atoms_near_the_least": 9, "near_means_within_angstrom": 0.35}, "Pd–N": {"least_angstrom": 2.04, "mean_angstrom": 2.53, "film_atoms": 10, "film_atoms_near_the_least": 5, "near_means_within_angstrom": 0.35}}, "in_the_top_angstrom_of_a_cell_of_the_bare_face": "4 N and 4 Mo", "area_angstrom2": 111.6, "film_principal_strains": [-0.0509, -0.0546], "angle_as_laid_between_film_shortest_in_plane_bond_and_face_shortest_repeat_degrees": 54.6, "k_mesh": [5, 2, 1], "crystals": ["MoN is indexed in P63mc, with a = 5.723 Å, c = 5.630 Å, as DFT relaxed it. It started from the Crystallography Open Database's entry 1532798, which PET-MAD relaxed first.", "CuPd is indexed in Pm-3m, with a = 2.966 Å, as DFT relaxed it. It started from the Crystallography Open Database's entry 9008813, which PET-MAD relaxed first."], "structure_relaxed_by_PET_MAD": {"cell_angstrom": [[0.0, 5.63, 0.0], [-19.827, 0.0, 0.0], [0.0, 0.0, 28.1]], "elements": ["Mo", "Mo", "Mo", "Mo", "N", "N", "N", "N", "N", "N", "N", "N", "Mo", "Mo", "Mo", "Mo", "Mo", "Mo", "N", "N", "N", "N", "N", "N", "Mo", "Mo", "Mo", "Mo", "N", "N", "Mo", "Mo", "Mo", "Mo", "Mo", "Mo", "N", "N", "N", "N", "N", "N", "N", "N", "Mo", "Mo", "Mo", "Mo", "N", "N", "N", "N", "N", "N", "Mo", "Mo", "Mo", "Mo", "Mo", "Mo", "Mo", "Mo", "N", "N", "Mo", "Mo", "Mo", "Mo", "N", "N", "N", "N", "N", "N", "N", "N", "Mo", "Mo", "Mo", "Mo", "N", "N", "N", "N", "Mo", "Mo", "N", "N", "Mo", "Mo", "Mo", "Mo", "Mo", "Mo", "N", "N", "Pd", "Pd", "Pd", "Pd", "Pd", "Pd", "Pd", "Pd", "Pd", "Pd", "Cu", "Cu", "Cu", "Cu", "Cu", "Cu", "Cu", "Cu", "Cu", "Cu", "Pd", "Pd", "Pd", "Pd", "Pd", "Pd", "Pd", "Pd", "Pd", "Pd", "Cu", "Cu", "Cu", "Cu", "Cu", "Cu", "Cu", "Cu", "Cu", "Cu", "Pd", "Pd", "Pd", "Pd", "Pd", "Pd", "Pd", "Pd", "Pd", "Pd", "Cu", "Cu", "Cu", "Cu", "Cu", "Cu", "Cu", "Cu", "Cu", "Cu", "Pd", "Pd", "Pd", "Pd", "Pd", "Pd", "Pd", "Pd", "Pd", "Pd", "Cu", "Cu", "Cu", "Cu", "Cu", "Cu", "Cu", "Cu", "Cu", "Cu"], "positions_angstrom": [[-7.475, 2.851, 6.731], [-17.388, 2.851, 6.731], [-2.439, 0.038, 6.731], [-12.353, 0.038, 6.731], [-3.948, 1.352, 6.703], [-13.862, 1.352, 6.703], [-5.965, 4.166, 6.704], [-15.878, 4.166, 6.704], [-2.324, 4.293, 5.5], [-12.237, 4.293, 5.5], [-7.59, 1.477, 5.5], [-17.503, 1.477, 5.5], [-7.416, 0.028, 6.699], [-17.33, 0.028, 6.699], [-2.496, 2.845, 6.699], [-12.409, 2.845, 6.699], [-4.79, 2.734, 7.994], [-14.703, 2.734, 7.994], [-6.64, 1.51, 8.051], [-16.553, 1.51, 8.051], [-3.273, 4.325, 8.051], [-13.186, 4.325, 8.051], [-8.922, 4.244, 6.776], [-18.835, 4.244, 6.776], [-19.787, 0.001, 8.04], [-9.874, 0.001, 8.04], [-0.04, 2.817, 8.04], [-9.953, 2.817, 8.04], [-0.991, 1.43, 6.777], [-10.904, 1.43, 6.777], [-5.124, 5.549, 7.994], [-15.037, 5.549, 7.994], [-2.546, 2.806, 9.38], [-12.46, 2.806, 9.38], [-7.367, 5.621, 9.38], [-17.28, 5.621, 9.38], [-9.088, 1.361, 9.497], [-19.001, 1.361, 9.497], [-0.826, 4.176, 9.497], [-10.739, 4.176, 9.497], [-5.782, 4.176, 9.498], [-15.696, 4.176, 9.498], [-4.131, 1.361, 9.498], [-14.044, 1.361, 9.498], [-2.41, 5.621, 9.615], [-12.324, 5.621, 9.615], [-7.503, 2.806, 9.615], [-17.416, 2.806, 9.615], [-1.646, 1.528, 10.86], [-11.576, 1.53, 10.893], [-8.256, 4.336, 10.902], [-18.164, 4.342, 10.881], [-3.302, 4.186, 10.87], [-13.204, 4.201, 10.899], [-9.787, 2.817, 10.896], [-19.702, 2.822, 10.872], [-5.014, -0.021, 10.902], [-14.937, -0.027, 10.899], [-4.913, 2.791, 10.872], [-14.807, 2.795, 10.914], [-0.113, 5.637, 10.86], [-10.028, 5.638, 10.896], [-6.624, 1.386, 10.901], [-16.52, 1.389, 10.887], [-7.543, 2.86, 12.38], [-17.444, 2.842, 12.331], [-2.401, 0.024, 12.268], [-12.283, 0.04, 12.336], [-4.099, 1.359, 12.318], [-14.038, 1.329, 12.378], [-5.792, 4.146, 12.355], [-15.723, 4.153, 12.389], [-0.848, 4.169, 12.291], [-10.75, 4.142, 12.368], [-9.05, 1.334, 12.387], [-18.986, 1.334, 12.33], [-7.305, 5.654, 12.455], [-17.208, 5.673, 12.441], [-2.569, 2.84, 12.445], [-12.521, 2.848, 12.437], [-6.51, 1.516, 13.646], [-16.484, 1.544, 13.682], [-8.305, 4.313, 13.718], [-18.255, 4.292, 13.587], [-4.83, 2.833, 13.71], [-14.743, 2.839, 13.754], [-3.368, 4.34, 13.599], [-13.317, 4.375, 13.62], [-0.085, -0.016, 13.687], [-9.999, 0.009, 13.741], [-19.798, 2.83, 13.662], [-9.79, 2.886, 13.762], [-5.025, 0.017, 13.684], [-15.014, 0.077, 13.772], [-1.55, 1.437, 13.569], [-11.451, 1.501, 13.595], [-22.047, 4.287, 15.352], [-18.332, 4.259, 15.669], [-14.162, 4.251, 16.166], [-10.481, 4.248, 16.129], [-26.206, 4.266, 15.651], [-22.372, 1.472, 15.376], [-18.144, 1.444, 15.42], [-14.224, 1.435, 16.129], [-10.448, 1.435, 16.156], [-26.142, 1.461, 15.779], [-24.153, 2.972, 16.303], [-20.246, 2.716, 16.249], [-16.259, 2.918, 16.176], [-12.338, 2.798, 15.134], [-8.386, 2.834, 16.135], [-24.152, 5.575, 16.277], [-20.237, 5.833, 16.258], [-16.265, 5.597, 16.218], [-12.341, 5.656, 15.15], [-8.391, 5.685, 16.091], [-24.087, 4.27, 18.47], [-20.211, 4.265, 18.381], [-16.41, 4.255, 18.387], [-12.293, 4.262, 18.222], [-8.266, 4.266, 18.308], [-24.083, 1.449, 18.388], [-20.294, 1.45, 18.475], [-16.322, 1.449, 18.358], [-12.33, 1.446, 18.177], [-8.233, 1.443, 18.321], [-22.17, 2.891, 17.725], [-18.302, 2.774, 17.81], [-14.331, 2.882, 18.337], [-10.285, 2.836, 18.336], [-26.084, 2.876, 18.017], [-22.17, 5.643, 17.712], [-18.301, 5.746, 17.821], [-14.335, 5.639, 18.338], [-10.288, 5.685, 18.335], [-26.082, 5.651, 17.994], [-22.195, 4.262, 20.502], [-18.23, 4.262, 20.502], [-14.264, 4.262, 20.502], [-10.299, 4.262, 20.502], [-26.16, 4.262, 20.502], [-22.195, 1.448, 20.502], [-18.23, 1.448, 20.502], [-14.264, 1.448, 20.502], [-10.299, 1.448, 20.502], [-26.16, 1.448, 20.502], [-24.177, 2.855, 20.502], [-20.212, 2.855, 20.502], [-16.247, 2.855, 20.502], [-12.282, 2.855, 20.502], [-8.316, 2.855, 20.502], [-24.177, 5.67, 20.502], [-20.212, 5.67, 20.502], [-16.247, 5.67, 20.502], [-12.282, 5.67, 20.502], [-8.316, 5.67, 20.502], [-24.177, 4.262, 22.6], [-20.212, 4.262, 22.6], [-16.247, 4.262, 22.6], [-12.282, 4.262, 22.6], [-8.316, 4.262, 22.6], [-24.177, 1.448, 22.6], [-20.212, 1.448, 22.6], [-16.247, 1.448, 22.6], [-12.282, 1.448, 22.6], [-8.316, 1.448, 22.6], [-22.195, 2.855, 22.6], [-18.23, 2.855, 22.6], [-14.264, 2.855, 22.6], [-10.299, 2.855, 22.6], [-26.16, 2.855, 22.6], [-22.195, 5.67, 22.6], [-18.23, 5.67, 22.6], [-14.264, 5.67, 22.6], [-10.299, 5.67, 22.6], [-26.16, 5.67, 22.6]]}, "structure_relaxed_by_DFT": {"cell_angstrom": [[0.0, 5.63, 0.0], [-19.827, 0.0, 0.0], [0.0, 0.0, 28.1]], "elements": ["Mo", "Mo", "Mo", "Mo", "N", "N", "N", "N", "N", "N", "N", "N", "Mo", "Mo", "Mo", "Mo", "Mo", "Mo", "N", "N", "N", "N", "N", "N", "Mo", "Mo", "Mo", "Mo", "N", "N", "Mo", "Mo", "Mo", "Mo", "Mo", "Mo", "N", "N", "N", "N", "N", "N", "N", "N", "Mo", "Mo", "Mo", "Mo", "N", "N", "N", "N", "N", "N", "Mo", "Mo", "Mo", "Mo", "Mo", "Mo", "Mo", "Mo", "N", "N", "Mo", "Mo", "Mo", "Mo", "N", "N", "N", "N", "N", "N", "N", "N", "Mo", "Mo", "Mo", "Mo", "N", "N", "N", "N", "Mo", "Mo", "N", "N", "Mo", "Mo", "Mo", "Mo", "Mo", "Mo", "N", "N", "Pd", "Pd", "Pd", "Pd", "Pd", "Pd", "Pd", "Pd", "Pd", "Pd", "Cu", "Cu", "Cu", "Cu", "Cu", "Cu", "Cu", "Cu", "Cu", "Cu", "Pd", "Pd", "Pd", "Pd", "Pd", "Pd", "Pd", "Pd", "Pd", "Pd", "Cu", "Cu", "Cu", "Cu", "Cu", "Cu", "Cu", "Cu", "Cu", "Cu", "Pd", "Pd", "Pd", "Pd", "Pd", "Pd", "Pd", "Pd", "Pd", "Pd", "Cu", "Cu", "Cu", "Cu", "Cu", "Cu", "Cu", "Cu", "Cu", "Cu", "Pd", "Pd", "Pd", "Pd", "Pd", "Pd", "Pd", "Pd", "Pd", "Pd", "Cu", "Cu", "Cu", "Cu", "Cu", "Cu", "Cu", "Cu", "Cu", "Cu"], "positions_angstrom": [[-7.475, 2.851, 6.731], [-17.388, 2.851, 6.731], [-2.439, 0.038, 6.731], [-12.353, 0.038, 6.731], [-3.948, 1.352, 6.703], [-13.862, 1.352, 6.703], [-5.965, 4.166, 6.704], [-15.878, 4.166, 6.704], [-2.324, 4.293, 5.5], [-12.237, 4.293, 5.5], [-7.59, 1.477, 5.5], [-17.503, 1.477, 5.5], [-7.416, 0.028, 6.699], [-17.33, 0.028, 6.699], [-2.496, 2.845, 6.699], [-12.409, 2.845, 6.699], [-4.79, 2.734, 7.994], [-14.703, 2.734, 7.994], [-6.64, 1.51, 8.051], [-16.553, 1.51, 8.051], [-3.273, 4.325, 8.051], [-13.186, 4.325, 8.051], [-8.922, 4.244, 6.776], [-18.835, 4.244, 6.776], [-19.787, 0.001, 8.04], [-9.874, 0.001, 8.04], [-0.04, 2.817, 8.04], [-9.953, 2.817, 8.04], [-0.991, 1.43, 6.777], [-10.904, 1.43, 6.777], [-5.124, 5.549, 7.994], [-15.037, 5.549, 7.994], [-2.546, 2.806, 9.38], [-12.46, 2.806, 9.38], [-7.367, 5.621, 9.38], [-17.28, 5.621, 9.38], [-9.088, 1.361, 9.497], [-19.001, 1.361, 9.497], [-0.826, 4.176, 9.497], [-10.739, 4.176, 9.497], [-5.782, 4.176, 9.498], [-15.696, 4.176, 9.498], [-4.131, 1.361, 9.498], [-14.044, 1.361, 9.498], [-2.41, 5.621, 9.615], [-12.324, 5.621, 9.615], [-7.503, 2.806, 9.615], [-17.416, 2.806, 9.615], [-1.646, 1.538, 10.873], [-11.574, 1.529, 10.886], [-8.261, 4.338, 10.899], [-18.174, 4.35, 10.879], [-3.315, 4.164, 10.891], [-13.216, 4.191, 10.889], [-9.814, 2.835, 10.905], [-19.729, 2.832, 10.871], [-4.966, 0.019, 10.926], [-14.91, 0.03, 10.926], [-4.955, 2.831, 10.906], [-14.844, 2.843, 10.963], [-0.095, 5.645, 10.868], [-10.006, 5.652, 10.903], [-6.609, 1.359, 10.908], [-16.516, 1.369, 10.906], [-7.484, 2.826, 12.29], [-17.398, 2.83, 12.253], [-2.432, 0.008, 12.218], [-12.31, 0.033, 12.305], [-4.098, 1.38, 12.335], [-14.042, 1.342, 12.376], [-5.791, 4.172, 12.36], [-15.727, 4.191, 12.383], [-0.839, 4.192, 12.295], [-10.754, 4.147, 12.355], [-9.074, 1.367, 12.366], [-19.004, 1.371, 12.32], [-7.369, 5.632, 12.477], [-17.296, 5.65, 12.475], [-2.52, 2.821, 12.484], [-12.502, 2.848, 12.414], [-6.504, 1.504, 13.641], [-16.504, 1.549, 13.679], [-8.331, 4.267, 13.652], [-18.272, 4.237, 13.592], [-4.818, 2.837, 13.68], [-14.736, 2.855, 13.701], [-3.365, 4.345, 13.609], [-13.309, 4.373, 13.646], [-0.065, 0.02, 13.645], [-10.012, 0.04, 13.672], [-19.796, 2.845, 13.627], [-9.768, 2.894, 13.721], [-5.058, 0.016, 13.656], [-15.058, 0.067, 13.731], [-1.563, 1.393, 13.584], [-11.497, 1.484, 13.633], [-22.007, 4.252, 15.33], [-18.317, 4.25, 15.662], [-14.103, 4.245, 16.07], [-10.486, 4.258, 16.038], [-26.123, 4.252, 15.724], [-22.295, 1.45, 15.417], [-18.07, 1.418, 15.367], [-14.22, 1.431, 16.047], [-10.364, 1.434, 16.091], [-26.119, 1.457, 15.742], [-24.092, 2.943, 16.237], [-20.192, 2.67, 16.209], [-16.216, 2.932, 16.104], [-12.283, 2.717, 15.07], [-8.36, 2.878, 16.071], [-24.093, 5.568, 16.196], [-20.2, 5.821, 16.214], [-16.219, 5.561, 16.161], [-12.332, 5.679, 15.052], [-8.356, 5.628, 16.013], [-24.139, 4.258, 18.362], [-20.115, 4.249, 18.283], [-16.379, 4.24, 18.295], [-12.266, 4.249, 18.142], [-8.223, 4.26, 18.212], [-24.01, 1.433, 18.283], [-20.298, 1.435, 18.386], [-16.236, 1.438, 18.253], [-12.292, 1.435, 18.079], [-8.268, 1.431, 18.207], [-22.135, 2.95, 17.74], [-18.253, 2.713, 17.796], [-14.285, 2.882, 18.237], [-10.263, 2.855, 18.247], [-26.076, 2.794, 18.021], [-22.137, 5.551, 17.72], [-18.253, 5.779, 17.813], [-14.289, 5.617, 18.243], [-10.269, 5.648, 18.248], [-26.074, 5.713, 17.993], [-22.188, 4.251, 20.4], [-18.223, 4.251, 20.4], [-14.257, 4.251, 20.4], [-10.292, 4.251, 20.4], [-26.153, 4.251, 20.4], [-22.188, 1.436, 20.4], [-18.223, 1.436, 20.4], [-14.257, 1.436, 20.4], [-10.292, 1.436, 20.4], [-26.153, 1.436, 20.4], [-24.171, 2.844, 20.4], [-20.205, 2.844, 20.4], [-16.24, 2.844, 20.4], [-12.275, 2.844, 20.4], [-8.309, 2.844, 20.4], [-24.171, 5.659, 20.4], [-20.205, 5.659, 20.4], [-16.24, 5.659, 20.4], [-12.275, 5.659, 20.4], [-8.309, 5.659, 20.4], [-24.171, 4.251, 22.498], [-20.205, 4.251, 22.498], [-16.24, 4.251, 22.498], [-12.275, 4.251, 22.498], [-8.309, 4.251, 22.498], [-24.171, 1.436, 22.498], [-20.205, 1.436, 22.498], [-16.24, 1.436, 22.498], [-12.275, 1.436, 22.498], [-8.309, 1.436, 22.498], [-22.188, 2.844, 22.498], [-18.223, 2.844, 22.498], [-14.257, 2.844, 22.498], [-10.292, 2.844, 22.498], [-26.153, 2.844, 22.498], [-22.188, 5.659, 22.498], [-18.223, 5.659, 22.498], [-14.257, 5.659, 22.498], [-10.292, 5.659, 22.498], [-26.153, 5.659, 22.498]]}, "notes_on_the_results": {"warnings": ["The first layer has been pulled out of shape. For 1 of its 10 Cu, the nearest atom of the film's other layers is 3.33 Å away, against 2.53 Å as it was laid. Parting the film just behind that layer wasn't calculated."]}, "run_times": ["search of a film's placings with PET-MAD (176 atoms): 188 s on 16 vCPUs (AMD EPYC).", "r²SCAN+rVV10 relaxation of a slab, 6 runs (80 to 176 atoms): 151 to 4,958 s each on 16 vCPUs (AMD EPYC, Intel Xeon)."]}